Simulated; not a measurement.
{"formula": "Rb2PrHoO4", "space_group": "P2/m", "property": "relaxed structure and formation energy", "method": {"name": "r²SCAN", "program": "our DFT code", "known_error": "On compounds of trivalent lanthanides with 4f in the core in our tests, it missed measured volumes by 1.5% and five formation enthalpies by 0.1 eV per atom on average. Its competing phases and elements may have used any of our builds. Put on one zero, their energies agreed within 0.13 meV per atom in nine of ten, but about one magnetic run in fifty ended in another state."}, "notes": ["A learned potential took the relaxation's first steps, and DFT finished it. No distortion of lower symmetry was looked for, except any that an order of spins or orbitals brings, so the crystal may be unstable against one.", "The hull is built from a list of measured and predicted phases of these elements, in the same method. Most of those were relaxed by a learned potential and then loosely by DFT, which in a few left the potential's cell as it was.", "A label such as Rb1 counts that element's sites, in the structure's order.", "The formation energy is relative to bcc Rb, double hcp Pr, hcp Ho (taken without spin, though weak 5d moments would lower that metal by about 20 meV per atom in r²SCAN with 4f frozen) and O₂ molecules.", "Our list of phases has no other structure of this formula, so none was compared.", "Pr and Ho are calculated as trivalent, with their 4f electrons held in the core, so those moments and levels are left out. Their PAW files are pslibrary's, regenerated with an added f projector that was set by agreement with VASP.", "Holding 4f in the core leaves false steps in formation energy from one lanthanide to the next. In our tests against measurement, and relative to La₂O₃, the sesquioxides in plain r²SCAN are bound too weakly by 0.4 eV for each Pr, 0.25 for Nd and 0.1 for Sm, and too strongly by up to 0.1 for Tb to Er and 0.2 for Tm. Gd's and Lu's, with 4f in the valence, are 0.15 and 0.2 too weak on that scale. The steps are smaller in alloys. The energy above the hull mostly cancels these steps. A frozen 4f shell overstates the lanthanides' contraction. In our r²SCAN tests against measured cells, insulators' volumes were typically 2% too large with Pr or Nd and 1 to 2% too small with Dy to Tm, against 0.5% too large with Y, La or Lu. Pr's filled 4f level can really lie above the anions' bands, and narrow the gap greatly. Pr₂O₃'s measured optical gap is 3.9 eV (quoted by Boust et al., arXiv:2110.00400), while in our test HSE06 gave 5.3 with Pr's 4f shell frozen.", "The gap in r²SCAN is usually too narrow, unless a real 4f level lies inside it."], "structure": {"cell": {"a": 6.192, "b": 3.569, "c": 6.856, "beta": 107.52}, "sites": [["Rb", "1a", 0, 0, 0], ["Rb", "1e", 0.5, 0.5, 0], ["Pr", "1f", 0, 0.5, 0.5], ["Ho", "1g", 0.5, 0, 0.5], ["O", "2m", 0.2413, 0, 0.6809], ["O", "2n", 0.2863, 0.5, 0.3225]], "relaxed_in": "r²SCAN", "before_relaxation": {"source": "a calculated one from the Alexandria database", "space_group": "P2/m", "cell": {"a": 6.235, "b": 3.6, "c": 6.907, "beta": 107.42}, "sites": [["Rb", "1a", 0, 0, 0], ["Rb", "1e", 0.5, 0.5, 0], ["Pr", "1f", 0, 0.5, 0.5], ["Ho", "1g", 0.5, 0, 0.5], ["O", "2m", 0.2391, 0, 0.6793], ["O", "2n", 0.2853, 0.5, 0.323]]}}, "values": {"formation_energy_eV_per_atom": -2.852, "energy_above_hull_meV_per_atom": 18, "band_gap_eV": 3.69, "gap_is_direct": true, "least_direct_gap_eV": 3.69, "density_g_per_cm3": 6.22, "volume_Å3_per_atom": 18.06, "magnetic_order_without_4f_moments": "none", "dimensions_of_bonding": 3, "is_polar": false, "nearest_neighbours_Å": {"Ho–O": 2.3, "Pr–O": 2.42, "Rb–O": 2.9}, "neighbours": {"Rb1": "6 O (4 at 2.98 and 2 at 3.00 Å) [RbO₆ octahedron, angles 74 to 106°]", "Rb2": "6 O at 2.90 Å", "Pr": "6 O (4 at 2.42 and 2 at 2.43 Å) [PrO₆ octahedron, angles 80 to 100°]", "Ho": "6 O (2 at 2.30 and 4 at 2.33 Å) [HoO₆ octahedron, angles 80 to 100°]", "O1": "1 Ho at 2.30 Å, 2 Pr at 2.42 Å and 3 Rb (2 at 2.90 and 1 at 3.00 Å)", "O2": "2 Ho at 2.33 Å, 1 Pr at 2.43 Å and 3 Rb (1 at 2.90 and 2 at 2.98 Å)"}, "shortest_distances_of_other_pairs_Å": {"Rb–Rb": 3.57, "Pr–Pr": 3.57, "Ho–Ho": 3.57, "Pr–Ho": 3.57, "Rb–Pr": 3.86, "Rb–Ho": 3.86}, "lowest_mixture_of_other_formulas": [{"formula": "RbHoO2", "space_group": "R-3m", "share_of_atoms": 0.5, "formation_energy_eV_per_atom": -2.997, "structure_is_from": "the Materials Project"}, {"formula": "RbPrO2", "space_group": "R-3m", "share_of_atoms": 0.5, "formation_energy_eV_per_atom": -2.744, "structure_is_from": "the Materials Project"}], "energy_above_that_mixture_meV_per_atom": 18}, "notes_on_the_results": {"notes": ["Through its 6 O, Pr shares edges with 2 Pr and 4 Ho. Through its 6 O, Ho shares edges with 4 Pr and 2 Ho. That count leaves out Rb.", "No moments survive from a start with parallel spins.", "The band gap is direct, at the zone-boundary point k = (0.5, 0.5, −0.5). Here k is in the reciprocal axes of the conventional cell."]}, "run_times": {"relaxation_and_ground_state": ["The learned potential PET-OMat, first guess at the structure, which DFT may not use (8 atoms): 8 s on 4 vCPUs (AMD EPYC).", "Our DFT code, r²SCAN single point, 2 runs (8 atoms): 15 s (270 k-points) and 21 s (72 k-points, spin-polarised) on 4 vCPUs.", "Our DFT code, r²SCAN relaxation (8 atoms, 72 k-points, 5 steps): 17 s on 4 vCPUs (Intel Xeon).", "Our DFT code, r²SCAN single point with band energies, 3 runs (8 atoms, 72 k-points): from 11 s (bands at 28 k-points) to 18 s (bands at 133 k-points) on 4 vCPUs (Intel Xeon), summing to 41 s.", "Together these used 6.8 vCPU-minutes."]}}